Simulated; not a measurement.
{"formula": "HgVF6", "space_group": "R-3", "property": "magnetic ground state among collinear orders", "method": {"name": "r²SCAN", "program": "dft", "known_error": "On insulators without a U in our tests, it told rightly whether a magnet has a net moment or is an antiferromagnet in 124 of 135, missed measured ordered moments by 0.4 μB on average, and gave an order to 9 of 22 that really have none. Its competing phases and elements may have used any of our builds. Put on one zero, their energies agreed within 0.13 meV per atom in nine of ten, but about one magnetic run in fifty ended in another state."}, "notes": ["The moments are spins alone, and a site's is that within a sphere whose radius is about 0.4 of its atom's shortest bond.", "The values with spin–orbit coupling rest on a further run, with no atom moved and the spins started along c. All the others leave it out.", "The nearest spins form triangles, whose three spins can't all be opposed. So a non-collinear order, which this search leaves out, may be lower."], "caution": "Some of these results are doubtful; see the notes after them.", "values": {"magnetic_order": "antiferromagnetic", "kind_of_order_is_decided_in_this_method": false, "net_moment_μB_per_formula_unit": 0.0, "site_moments_μB": {"V": [0.76, -0.76]}, "with_spin_orbit": {"sizes_of_spin_moments_μB": {"V": 0.76}}, "without_it_on_the_same_k_points": {"sizes_of_spin_moments_μB": {"V": 0.76}}, "list_of_orders_from_another_structure_or_filling": [{"order": "the ground state's order (spins opposed in all of the V–V pairs at 5.02 Å, none at 5.19 Å, none at 5.68 Å and all at 5.70 Å)", "energy_meV_per_magnetic_atom": -0.5}, {"order": "parallel spins", "energy_meV_per_magnetic_atom": 0}, {"order": "spins opposed in all of the V–V pairs at 5.02 Å, all at 5.19 Å, all at 5.68 Å and all at 5.70 Å", "energy_meV_per_magnetic_atom": 0.2}, {"order": "spins opposed in none of the V–V pairs at 5.02 Å, none at 5.19 Å, all at 5.68 Å and all at 5.70 Å", "energy_meV_per_magnetic_atom": 0.8}]}, "structure": {"cell": {"a": 5.153, "c": 14.596}, "sites": [["Hg", "3a", 0, 0, 0], ["V", "3b", 0, 0, 0.5], ["F", "18f", -0.0098, 0.2862, 0.5739]], "relaxed_in": "r²SCAN", "starting_structure": "a calculated one, made by putting other elements into a structure from the Materials Project or the Crystallography Open Database and relaxing it with the learned potential PET-OMat"}, "ground_state": {"method": "r²SCAN", "program": "dft", "energy_above_hull_meV_per_atom": 2}, "notes_on_the_results": {"notes": ["By their coarse meshes of k-points, the list's energies can be several meV off.", "The runs in the list of orders had another structure, spin state or filling of the orbitals than the ground state, so their energies don't measure the coupling of its spins.", "The magnetic order is undecided, since the lowest states are too close to rank with confidence. One of them has a net moment of 1.0 μB per formula unit, and the values are for another. Spins are opposed in 2/3 of the V–V pairs at 5.15 Å and in 2/3 at 5.70 Å. The spins form alternating (012) layers, 3.8 Å apart.", "This is the lowest state found from 13 collinear starts. The list's distances and energies, per V, are from rougher runs with fewer k-points, on one structure close to the final one. With the two compared states relaxed and with the full k-points, this state lies 0.5 meV per V below parallel spins. In the rougher runs, an opposed order at −0.5 meV per V has a gap in r²SCAN that is 0.24 eV wider than parallel spins'. The list leaves out further states, from +1.5 up.", "Parallel spins gain 168 meV per V on leaving the crystal's symmetry, under which the electrons share a degenerate level's orbitals equally. That comes from filling some of those orbitals rather than others, together with the distortion, and mostly from the filling if the atoms hardly move. The comparison of the orders allows for it.", "A distortion to a lower symmetry strains the crystal by up to 3.0% and shifts atoms by up to 0.08 Å, which is averaged out in the structure that is given. Before that averaging, V has 6 F (2 at 1.80 and 4 at 1.87 Å).", "Without a U, the gap in r²SCAN of a compound with moments on an open d shell can be several times too narrow."]}}